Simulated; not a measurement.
{"formula": "Fe2IrO6", "space_group": "Pnnm", "property": "relaxed structure and formation energy", "method": {"name": "r²SCAN+U (U = 2.5 eV on Fe)", "program": "dft", "known_error": "On oxides and halides with a U in our tests, it missed measured formation enthalpies by 0.03 eV per atom and volumes by 1% on average. Its competing phases and elements may have used any of our builds. Put on one zero, their energies agreed within 0.13 meV per atom in nine of ten, but about one magnetic run in fifty ended in another state."}, "notes": ["A learned potential took the relaxation's first steps, and DFT finished it. No distortion of lower symmetry was looked for, except any that an order of spins or orbitals brings, so the crystal may be unstable against one.", "The values with spin–orbit coupling rest on a further run, with no atom moved and the spins started along c. All the others leave it out.", "The hull is built from a list of measured and predicted phases of these elements, in the same method. Most of those were relaxed by a learned potential and then loosely by DFT, which in a few left the potential's cell as it was.", "The energies of the metals with a U, and of O₂, F₂ and Cl₂, each have a shift that is fitted to measured formation enthalpies.", "A label such as O1 counts that element's sites, in the structure's order.", "The formation energy is relative to Fe's fitted energy, fcc Ir and O₂'s fitted energy.", "Its gap is called direct or indirect in the zone of the magnetic cell, which is twice as large as the crystal's primitive cell and folds its bands.", "The magnetic orders were compared without spin–orbit coupling, which is strong on Ir, and can change which is lowest.", "r²SCAN+U can choose the wrong magnetic order, or give one to a crystal that really has none."], "caution": "Some of these results are doubtful; see the notes after them.", "values": {"formation_energy_eV_per_atom": -1.228, "energy_above_hull_meV_per_atom": 79, "band_gap_eV": 0.55, "gap_is_direct": true, "least_direct_gap_eV": 0.55, "density_g_per_cm3": 6.62, "volume_Å3_per_atom": 11.15, "magnetic_order": "antiferromagnetic", "kind_of_order_is_decided_in_this_method": true, "net_moment_μB_per_formula_unit": 0.0, "formation_energy_with_spin_orbit_eV_per_atom": -1.236, "band_gap_with_spin_orbit_eV": 0.47, "dimensions_of_bonding": 3, "is_polar": false, "nearest_neighbours_Å": {"Ir–O": 1.91, "Fe–O": 1.92}, "neighbours": {"Fe": "6 O (2 at 1.92, 2 at 2.06 and 2 at 2.07 Å) [FeO₆ octahedron, angles 77 to 103°]", "Ir": "6 O (2 at 1.91 and 4 at 1.93 Å) [IrO₆ octahedron, angles 84 to 96°]", "O1": "1 Ir at 1.91 Å and 2 Fe at 2.07 Å", "O2": "2 Fe at 1.92 and 2.06 Å and 1 Ir at 1.93 Å"}, "shortest_distances_of_other_pairs_Å": {"Fe–Ir": 3.04, "Fe–Fe": 3.24}, "lowest_mixture_of_other_formulas": [{"formula": "FeIr2O6", "space_group": "P4_2/mnm", "share_of_atoms": 0.5, "formation_energy_eV_per_atom": -1.194, "structure_is_from": "our own calculations"}, {"formula": "Fe2O3", "space_group": "R-3c", "share_of_atoms": 0.417, "formation_energy_eV_per_atom": -1.703, "structure_is_from": "the Materials Project"}, {"formula": "O2", "share_of_atoms": 0.083}], "energy_above_that_mixture_meV_per_atom": 79}, "structure": {"cell": {"a": 4.64, "b": 5.147, "c": 8.405}, "sites": [["Fe", "4e", 0, 0, 0.1925], ["Ir", "2c", 0, 0.5, 0], ["O", "4g", 0.1984, 0.1749, 0], ["O", "8h", 0.2302, 0.6612, 0.1643]], "relaxed_in": "r²SCAN+U (U = 2.5 eV on Fe)", "before_relaxation": {"source": "a calculated one from the Alexandria database", "space_group": "Pnnm", "cell": {"a": 4.704, "b": 5.229, "c": 8.464}, "sites": [["Fe", "4e", 0, 0, 0.1898], ["Ir", "2c", 0, 0.5, 0], ["O", "4g", 0.1967, 0.172, 0], ["O", "8h", 0.2284, 0.6613, 0.1642]]}}, "notes_on_the_results": {"notes": ["Through its 6 O, Fe shares edges with 1 Fe and 2 Ir, and corners with 4 Fe (Fe–O–Fe 129°) and 2 Ir. Through its 6 O, Ir shares edges with 4 Fe, and corners with 4 Fe.", "Another structure of this formula, one built by analogy with a form of Co₂IrO₆, in space group P4_2/mnm, lies 54 meV per atom below the crystal. That structure has a formation energy of −1.282 eV per atom and 10.5 Å³ per atom, and is listed with 18 atoms in its primitive cell. On its own mesh of k-points, that structure's gap is zero in r²SCAN+U (a full calculation may find another magnetic order, and a gap that differs by about 1 eV).", "The relaxed crystal is itself among the listed phases, one from Alexandria.", "In its magnetic order, a distortion shifts atoms by up to 0.05 Å, which is averaged out in the structure that is given. Before that averaging, Fe has 6 O at 1.92 to 2.10 Å; Ir has 6 O (1 at 1.88, 2 at 1.93 and 3 at 1.94 Å).", "Occupations of the d shells' natural orbitals, out of 1 for each spin, with U = 2.5 eV on Fe: Fe, majority 1.00 × 2, 0.99 × 2, 0.96 and minority 0.27, 0.24, 0.14, 0.09, 0.08.", "The crystal has moments on Ir, which has no U, and in our tests on such compounds the gap in r²SCAN+U was typically a third of HSE06's."]}, "run_times": {"relaxation_and_ground_state": ["The learned potential PET-OMat, first guess at the structure, which DFT may not use (18 atoms): 10 s on 4 vCPUs (AMD EPYC).", "r²SCAN+U single point (18 atoms, 48 k-points, spin-polarised): 3.8 min on 4 vCPUs (AMD EPYC).", "r²SCAN+U single point (18 atoms, 100 k-points, spin-polarised, light settings): 21 s on 16 vCPUs (AMD EPYC).", "r²SCAN+U search for the lowest filling of the orbitals (18 atoms, 18 k-points, spin-polarised, light settings): 61 s on 4 vCPUs (AMD EPYC).", "r²SCAN+U single point, 13 runs (18 atoms): from 14 s (100 k-points, light settings) to 40 s (100 k-points, spin-polarised, light settings) on 4 vCPUs, summing to 5.4 min.", "r²SCAN+U single point, 31 runs (spin-polarised): from 9 s (18 atoms, 100 k-points, light settings) to 2.5 min (72 atoms, 192 k-points) on 16 vCPUs (AMD EPYC), summing to 16 min.", "r²SCAN+U relaxation, 11 runs (spin-polarised): from 24 s (18 atoms, 180 k-points, 5 steps) to 75 s (36 atoms, 60 k-points, 6 steps) on 16 vCPUs, summing to 7.7 min.", "r²SCAN+U single point with band energies, 3 runs (36 atoms, spin-polarised): from 20 s (36 k-points, bands at 14 k-points) to 2.4 min (384 k-points, bands at 87 k-points) on 16 vCPUs (AMD EPYC), summing to 4.4 min.", "r²SCAN+U+SOC single point with band energies (36 atoms, 36 k-points, bands at 14 k-points): 47 s on 16 vCPUs (AMD EPYC).", "Together these used 8.4 vCPU-hours."]}}